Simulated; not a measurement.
{"formula": "CaMnO3", "space_group": "Cmcm", "property": "band gap", "method": {"name": "HSE06, without phonons or spin–orbit coupling", "program": "dft", "known_error": "In our tests on 44 magnetic insulators of 3d metals, HSE06 missed the measured gap, mostly an edge of absorption, by 0.7 eV on average, and was usually too wide."}, "notes": ["The least direct gap is taken within one spin.", "HSE06's band edges were sought on its k-mesh, at points where the ground state's bands lie at or near their edges, and where its own levels pointed to a narrower gap. So a place that symmetry doesn't fix is usually taken from those bands, and is only rough.", "Excitations within a partly filled d shell can absorb light far below this gap.", "Coordinates of k are in the reciprocal axes of the conventional cell.", "The remaining notes are on the crystal's structure and ground state.", "r²SCAN+U can choose the wrong magnetic order, or give one to a crystal that really has none."], "caution": "The crystal's structure or ground state is in some doubt; see the notes after the results.", "structure": {"cell": {"a": 2.936, "b": 9.818, "c": 7.163}, "sites": [["Ca", "4c", 0, 0.2568, 0.25], ["Mn", "4a", 0, 0, 0], ["O", "4c", 0, 0.9361, 0.25], ["O", "8f", 0, 0.3755, 0.548]], "relaxed_in": "r²SCAN+U (U = 1.7 eV on Mn)", "starting_structure": "a calculated one from the Open Quantum Materials Database"}, "values": {"band_gap_eV": 2.73, "gap_type": "indirect", "valence_top_at": "near k = (0, 0.5, 0)", "conduction_bottom_at": "zone-boundary point k = (0.5, 0.5, 0)", "least_direct_gap_eV": 2.79, "least_direct_gap_at": "zone-boundary point k = (0, 1, 0)", "sizes_of_the_largest_moments_within_atomic_spheres_μB": {"Mn": 2.66}}, "measured": ["Measured on CaMnO3 (Pnma): band gap 1.55 eV (onset of optical conductivity).", "Measured on CaMnO3 (Pnma): optical gap 1.55 eV (at room temperature, from the onset of optical conductivity).", "Measured on CaMnO3 (orthorhombic perovskite, Pnma): ordered moment 2.75 μB (for Mn)."], "ground_state": {"method": "r²SCAN+U", "program": "dft", "energy_above_hull_meV_per_atom": 44, "band_gap_eV": 1.49, "magnetic_order": "ferromagnetic"}, "notes_on_the_results": {"notes": ["Both edges belong to the majority spin.", "The remaining notes are on the crystal's structure and ground state.", "Another structure of this formula, one from the Materials Project in space group Pnma, lies 32 meV per atom below the crystal."]}, "run_times": {"this_property": ["HSE06 single point with band energies (10 atoms, 96 k-points, bands at 1 k-point, spin-polarised): 13 s on 16 vCPUs (AMD EPYC)."]}}